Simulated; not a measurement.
{"formula": "Ba2LaTaO6", "space_group": "C2/m", "property": "point defect", "of": {"defect": "Mg on La's site"}, "method": {"name": "r²SCAN supercell at one k-point, searched from several starting structures in PBEsol, relaxed in VASP, given its energies by single points in our DFT code, corrected for its size, and set against HSE06's band edges", "program": "VASP 6.6.1 for the supercells' structures, with our DFT code for their energies, our DFT code for the band edges and the permittivity, and pydefect 0.10.1 for the correction", "known_error": "Twenty-four acceptors' levels were 0.26 eV from measured ones on average, and mostly too deep, and localised holes were up to 0.8 eV too deep; formation energies were 0.5 eV off for Schottky and Frenkel pairs, nearly all in halides, and a like calculation of neutral oxygen vacancies was 0.8 eV off. All those tests but the oxygen vacancies' had VASP's energies for the supercells, and not our DFT code's. The cells weren't relaxed again in our DFT code, which would usually change the energies only slightly. A capture's relaxation and emission peak are more sensitive to that."}, "notes": ["Charges from +1 to −1 were calculated, in a supercell of 60 atoms whose images lie 10.5 Å apart. There, at one mean-value k-point, away from Γ, VASP relaxed eleven defect structures with PBEsol, and then, with r²SCAN, the best at each charge that the defect held. A relaxation stops, often at its first step in the second functional, once it is predicted to gain under 4 meV more in the first or 8 meV in the second, and that gain is counted. One that runs out of steps may have up to 50 meV left. The size correction (after Kumagai and Oba) uses a static permittivity of 30 to 48 by axis.", "The remaining notes are on the crystal's structure and ground state.", "In a wide-gap oxide of Ti, V, Nb, Ta, Mo or W, the gap in r²SCAN is typically 0 to 15% below the measured edge of absorption, by our tests."], "caution": "Some of these results are doubtful; see the notes after them.", "structure": {"cell": {"a": 10.533, "b": 6.094, "c": 6.169, "beta": 125.14}, "sites": [["Ba", "4i", 0.2479, 0, 0.7412], ["La", "2a", 0, 0, 0], ["Ta", "2d", 0, 0.5, 0.5], ["O", "4i", 0.2738, 0, 0.2023], ["O", "8j", 0.0394, 0.269, 0.3145]], "relaxed_in": "r²SCAN", "starting_structure": "a calculated one from the Materials Project"}, "values": {"host_band_gap_eV": 5.1, "stable_charges": [1, 0, -1], "transition_levels": [{"charges": "+1/0", "above_valence_band_eV": null, "below_conduction_band_eV": null}, {"charges": "0/-1", "above_valence_band_eV": 1.14, "below_conduction_band_eV": 3.96, "kind": "hole localised at the defect"}], "formation_energy_with_fermi_level_at_valence_band_top_eV": {"+1": null, "0": 1.8, "-1": 2.94}, "formation_energy_with_fermi_level_in_mid_gap_eV": 0.39, "growth_for_these_energies": {"favours_the_defect": "most", "chemical_potentials_from_elements_at_0_K_eV": {"Mg": -5.07, "La": -7.6}, "in_equilibrium_with": ["O₂ gas at 1000 K and 1 bar", "solid BaO from the Materials Project", "solid BaLa₂O₄ from the Materials Project", "solid Ba₃MgTa₂O₉ from the Materials Project"]}, "unpaired_electrons": {"+1": null, "0": 1, "-1": 0}, "capture_of_a_carrier": {"charge_before": 0, "captures": "electron", "zero_phonon_line_eV": 3.96, "relaxation_energy_eV": 1.22, "mean_phonon_energy_meV": 44, "huang_rhys_factor": 27.6, "classical_barrier_to_nonradiative_capture_eV": 1.53, "emission_peak_if_radiative_eV": 2.74, "emission_width_at_300_K_eV": 0.66}}, "ground_state": {"method": "r²SCAN", "program": "our DFT code", "energy_above_hull_meV_per_atom": 0, "magnetic_order": "none"}, "notes_on_the_results": {"notes": ["Aligned by the mean electrostatic potential, HSE06's valence-band top lies 0.72 eV below r²SCAN's, and its conduction-band bottom 0.24 eV above r²SCAN's, whose gap is 4.14 eV with the supercell's settings. These values leave out spin–orbit coupling, which hardly changes the ground state's gap. Unless it is said below, a deep level stays put while those edges move, so its depth changes by that edge's shift.", "The formation energies and levels are from single points in our DFT code with r²SCAN, at the same k-point, on the structures that VASP relaxed: the perfect cell's and the defect's at charges of +1, 0 and −1, and also as the trapped hole distorts it. The elements' energies are our DFT code's too, as the chemical potentials are. The structures, the spins, the orbitals that decide which states count and the relaxation that follows a capture are VASP's. So are r²SCAN's own gap and band edges above, and the energy by which the perfect crystal traps a carrier, which therefore compares only roughly with the energies here.", "The level (+1/0) isn't settled, since if the localised hole comes out too deep, it comes out too near the valence band. At the level (0/−1) the hole is localised on a single O (one with 4 Ba, 1 Mg and 1 Ta neighbours). Its energy is taken from the orbital that it empties, in the distorted cell with that orbital filled, since r²SCAN would spread it out, and moves with the valence-band top from r²SCAN to HSE06.", "At a charge of −1, it has 6 O at 2.23 to 2.26 Å, where La had 6 O at 2.39 Å. At a charge of +1, it has 5 O at 2.04 to 2.36 Å, where La had 6 O at 2.39 Å (of which 1 O is now 2.73 Å away), and 2 O atoms have moved 0.7 to 0.8 Å off their sites, and two O have formed a bond of 1.53 Å. At a charge of 0 the defect has the localised hole. 75% of its orbital is on one O, with 10% on another O nearby. The first O's bond to Ta, of 2.05 Å, lengthens by 0.25 Å, its bond to Mg, of 2.23 Å, shortens by 0.05 Å, and its 4 bonds to Ba, of 2.73 to 3.16 Å, lengthen by between 0.00 and 0.10 Å. Farther out, one O at 2.81 Å moves most, by 0.28 Å.", "At a charge of 0 the defect can capture an electron from the conduction-band bottom, which frees 3.96 eV. The atoms then move, by 4.4 amu^½ Å in mass-weighted distance, and give 1.22 eV to phonons, so the emission peaks at 2.74 eV. Of that relaxation, 0.39 eV is the correction for the cell's size, mostly for the ions' polarisation beyond it. The motion and its forces are only those within the cell. By the forces that set off that motion, the phonons' mean energy is 44 meV, and so the Huang–Rhys factor is 28. That makes the band 0.55 eV wide at half its height in the cold, and 0.66 eV at 300 K. The two states' parabolas cross 1.5 eV up, which is the classical barrier to capture without light. Any error in HSE06's gap passes into these energies. Stiff modes rule the phonons' mean energy, so the Huang–Rhys factor is a lower bound. In our tests in GaN, this method's emission peaks were 0.15 to 0.9 eV too low.", "By this method a hole also traps itself in the perfect crystal, by 0.68 eV, so no more than the rest of its depth binds it to the defect.", "O₂ is taken as no richer than at 1000 K and 1 bar, and all else is at 0 K. With the Fermi level less than 2.16 eV below the conduction-band bottom its energy is below zero, so it would form until it had pushed the Fermi level back.", "The charge 0 is stable by only 0.17 eV, which is within this method's error, so it may not be stable at all. This Mg has no valence electron left to give once the defect's charge is −1, so at +1 the further holes are on the host's atoms. Only the nearest neighbours are listed, so longer bonds may be left out. In such a compound of Ta, HSE06's gap may be too wide as well as too narrow, and the levels' depths err with it. The edges' error also passes into the formation energies of charged states, and of those with a shallow or localised carrier.", "With two or more holes, this defect may have a lower structure than the search found, since two O atoms can then bond, and not every pair was tried. So the values that this is likeliest to change aren't given, and the others are for the structures that were found.", "At one or more charges, the potentials at the distant atoms, on which the correction for the supercell's size is aligned, disagree among themselves. So that correction is unusually uncertain there, and the values that it's likeliest to spoil aren't given."]}, "run_times": {"this_property": ["Our DFT code, r²SCAN single point (10 atoms, 60 k-points): 7 s on 4 vCPUs (AMD EPYC).", "Our DFT code, HSE06 single point with band energies (10 atoms, 3×3×3 k-mesh, bands at 8 k-points): 31 s on 16 vCPUs (AMD EPYC).", "Our DFT code, r²SCAN single point with band energies (10 atoms, 5×5×5 k-mesh, bands at 4 k-points): 15 s on 4 vCPUs (Intel Xeon).", "Our DFT code, r²SCAN DFPT Γ-point phonons, permittivity and Born charges with their ground state (10 atoms, 60 k-points, further k-points of its own for the field's response): 18 s on 16 vCPUs (AMD EPYC).", "pydefect, finite-size charge corrections, 14 runs: 2 to 4 s each on 4 vCPUs, summing to 32 s.", "Our DFT code, r²SCAN single point, 5 runs (60 atoms, 1 k-point): from 27 s to 71 s (spin-polarised) on 4 vCPUs (Intel Xeon), summing to 3.4 min.", "Our DFT code, r²SCAN single point with band energies (10 atoms, 5×5×5 k-mesh, bands at 16 k-points): 26 s on 4 vCPUs (Intel Xeon).", "Its runs, timed or not, include those on the perfect crystal, and any on an element, but not those behind its hull of competing phases."]}}